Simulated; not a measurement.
{"material": "amorphous HfO₂ on monolayer MoS₂", "family": "amorphous insulators on monolayer channels", "design": {"channel": "MoS2", "host": "Hf", "guest": null, "share": 0.2, "nitrogen": 0}, "what": "one periodic stack of amorphous HfO₂ and monolayer MoS₂, with two interfaces", "formula": "Hf37Mo12H8O78S24", "method": "A stack is periodic, with one perfect trigonal prismatic sheet of 12 formula units between the two faces of a film of the insulator. The film was melted and quenched alone by the learned potential PET-MAD, with every mass set to 25 u, and four hydrogens on each face, which extra anions balance (two H₂O in an oxide). Restraints kept it within 21 Å, the anions apart, and each hydrogen on an anion near its face. That potential, with D3's dispersion, laid the sheet on the film and set the stack's height. Then r²SCAN+rVV10 relaxed its atoms for up to about eight steps at Γ, and r²SCAN at one other k-point lined up the sheet and the film's middle by the potentials at their atoms. The insulator's edges are medians over 6 cells of the glass alone, which PET-MAD quenched and r²SCAN relaxed. They are from PBE0 with 1/ε∞ of exact exchange, in one snapshot of PET-MAD's zero-point and 300 K vibrations. The sheet is cut from the 2H crystal, as r²SCAN+rVV10 relaxes that. Its edges are the free sheet's in HSE06, each moved as spin–orbit coupling moves r²SCAN's. The code is our DFT code, but for the crystal, the spin–orbit shifts and the glass's ε∞, which are VASP's.", "check_against_measurements": {"summary": "This method failed its check, against 20 barriers for holes by photoemission on MoS₂ and WS₂ of one or more layers. A change of insulator was 1.31 eV off (root mean square), where 0.5 was allowed and predicting no change gives 1.28. The values were 1.0 eV off, and the worst, one each of TiO₂ and ZnO, 2.5 eV. Three changes of channel on silica were 0.95 eV off, against 0.57. Six conduction edges by internal photoemission were from 0.4 eV too low to 1.4 eV too high. These figures are from before hydrogen was tethered to the anions in the melt. The channel's gap, which the barrier for electrons subtracts, is unchecked, as are the density, the permittivity and the bonds.", "properties": {}}, "caveats": ["The barriers rest on the dipoles of the film's faces, which the potential and the assumed amount of hydrogen set, and the standard errors leave that out. The potential feels no long-range field, and nothing keeps a film unpolarised. So a stack's barriers are for the film's middle, between faces whose own can differ by 2 eV. An insulator that is grown on a sheet may meet it quite differently, and its screening of the sheet's gap isn't included.", "A stack has a gap if r²SCAN gives it over 0.3 eV at its one k-point. The others are averaged in, and the mean is unsound if they are the majority.", "By our own rule, a cell is partly crystallised if its cations' strongest Bragg peak is over half a perfect crystal's. Glassy ones have 0.15 to 0.4 of it, and some lie between.", "The hybrid's gaps of these glasses can miss those of real films by about 2 eV either way. Silica's is 9.9 eV against a measured 8.9 (Afanas'ev and Stesmans, 2000).", "The quick quench leaves defects in some films, such as molecules of water, or silicon with under four anions."], "against_photoemission": "In this design's estimate for four sheets, against channels of more than one layer, the barrier for holes is 0.36 eV above the median of 2 series of measurements (whose values span 0.2 eV).", "this_stack": {"electron_barrier_ev": 2.307, "hole_barrier_ev": 1.837, "r2scan_gap_at_one_k_point_ev": 2.123}, "mean_of_all_stacks": {"electron_barrier_ev": 2.431, "hole_barrier_ev": 1.713, "percent_with_a_gap": 100.0}, "partly_crystallised": false, "strongest_bragg_peak_of_the_cations": 0.214, "closest_pair_across_without_hydrogen": {"atoms": "S–O", "angstrom": 2.95}, "hydrogens_on_no_anion": 0, "quench_ps": 14.4, "structure_from_learned_potential": {"lattice_angstrom": [[11.0, 0.0, 0.0], [-5.5, 9.526, 0.0], [0.0, 0.0, 24.133]], "sites_fractional": [["Mo", 0.1614, 0.6597, 0.0608], ["S", 0.8285, 0.3271, 0.9964], ["S", 0.8266, 0.3254, 0.1252], ["Mo", 0.3283, 0.9924, 0.0604], ["S", 0.9938, 0.6591, 0.9969], ["S", 0.9944, 0.6584, 0.1256], ["Mo", 0.1613, 0.1597, 0.0612], ["S", 0.8266, 0.8242, 0.9972], ["S", 0.8262, 0.8265, 0.1257], ["Mo", 0.3285, 0.4943, 0.0611], ["S", 0.9953, 0.1603, 0.9968], ["S", 0.9946, 0.1594, 0.1257], ["Mo", 0.4944, 0.8259, 0.0605], ["S", 0.1614, 0.4932, 0.9966], ["S", 0.1621, 0.4943, 0.125], ["Mo", 0.4952, 0.3269, 0.0607], ["S", 0.1588, 0.9901, 0.9975], ["S", 0.1632, 0.9941, 0.1251], ["Mo", 0.6601, 0.659, 0.0614], ["S", 0.3281, 0.3277, 0.9971], ["S", 0.3285, 0.3271, 0.1252], ["Mo", 0.8278, 0.9927, 0.0608], ["S", 0.4947, 0.6594, 0.9965], ["S", 0.4944, 0.6608, 0.1255], ["Mo", 0.6611, 0.1598, 0.0602], ["S", 0.3277, 0.8253, 0.9959], ["S", 0.3284, 0.8268, 0.1249], ["Mo", 0.8274, 0.4926, 0.0612], ["S", 0.4941, 0.1598, 0.9957], ["S", 0.495, 0.1598, 0.1247], ["Mo", 0.9933, 0.8248, 0.0618], ["S", 0.6617, 0.4938, 0.9967], ["S", 0.6608, 0.4928, 0.1256], ["Mo", 0.9947, 0.3265, 0.0612], ["S", 0.6618, 0.993, 0.996], ["S", 0.661, 0.9937, 0.1246], ["O", 0.0135, 0.8844, 0.2314], ["Hf", 0.3408, 0.0748, 0.8436], ["Hf", 0.9897, 0.3199, 0.4901], ["O", 0.8128, 0.6624, 0.5472], ["O", 0.5389, 0.1822, 0.4396], ["O", 0.7465, 0.1706, 0.701], ["O", 0.7422, 0.6249, 0.6837], ["O", 0.9831, 0.5811, 0.7826], ["O", 0.7693, 0.3415, 0.3728], ["O", 0.3536, 0.6005, 0.8315], ["O", 0.9575, 0.9878, 0.4336], ["Hf", 0.112, 0.1566, 0.3991], ["O", 0.1142, 0.402, 0.7564], ["Hf", 0.9203, 0.8523, 0.491], ["O", 0.8549, 0.0613, 0.6551], ["O", 0.2181, 0.2587, 0.5842], ["O", 0.2723, 0.641, 0.4513], ["Hf", 0.4456, 0.8312, 0.4166], ["Hf", 0.6807, 0.9775, 0.5137], ["O", 0.4705, 0.2451, 0.3406], ["O", 0.2155, 0.3637, 0.3656], ["O", 0.5038, 0.1901, 0.7056], ["O", 0.274, 0.1428, 0.4413], ["Hf", 0.3762, 0.7325, 0.6675], ["O", 0.0072, 0.3391, 0.6621], ["Hf", 0.6161, 0.2468, 0.5178], ["O", 0.0374, 0.742, 0.7037], ["O", 0.6229, 0.2738, 0.6099], ["Hf", 0.3658, 0.0717, 0.3827], ["O", 0.0125, 0.1122, 0.3195], ["O", 0.6218, 0.804, 0.6485], ["O", 0.5779, 0.0029, 0.7811], ["O", 0.2597, 0.0249, 0.6484], ["O", 0.4959, 0.9449, 0.6786], ["O", 0.382, 0.6534, 0.5926], ["O", 0.2306, 0.1336, 0.8874], ["O", 0.3267, 0.8529, 0.6024], ["O", 0.8571, 0.2707, 0.7899], ["O", 0.0918, 0.7177, 0.5533], ["Hf", 0.3212, 0.4878, 0.7645], ["O", 0.8385, 0.3685, 0.5491], ["Hf", 0.0367, 0.3442, 0.3269], ["O", 0.7885, 0.8913, 0.5481], ["O", 0.47, 0.8531, 0.5024], ["Hf", 0.2862, 0.1723, 0.522], ["O", 0.9855, 0.491, 0.4512], ["O", 0.1787, 0.0365, 0.35], ["O", 0.0013, 0.7396, 0.3409], ["O", 0.2657, 0.7238, 0.7476], ["Hf", 0.1245, 0.817, 0.6281], ["O", 0.9302, 0.1832, 0.5592], ["O", 0.6391, 0.0792, 0.5758], ["O", 0.7035, 0.6693, 0.8043], ["Hf", 0.6216, 0.3874, 0.3855], ["Hf", 0.6689, 0.9491, 0.7088], ["O", 0.6632, 0.9418, 0.4291], ["O", 0.405, 0.5236, 0.5137], ["O", 0.9654, 0.877, 0.6278], ["Hf", 0.3004, 0.1816, 0.7111], ["O", 0.4048, 0.0885, 0.5441], ["O", 0.971, 0.8173, 0.8025], ["Hf", 0.2678, 0.6857, 0.5375], ["O", 0.0855, 0.0088, 0.5386], ["Hf", 0.9197, 0.5623, 0.5135], ["Hf", 0.823, 0.2531, 0.6189], ["O", 0.6872, 0.5604, 0.3433], ["Hf", 0.7525, 0.7488, 0.6169], ["O", 0.4262, 0.3503, 0.6606], ["Hf", 0.0813, 0.668, 0.3944], ["O", 0.7194, 0.7229, 0.4563], ["Hf", 0.0213, 0.0882, 0.6065], ["O", 0.3379, 0.5274, 0.6815], ["O", 0.1089, 0.1566, 0.6902], ["O", 0.464, 0.6755, 0.3807], ["O", 0.5043, 0.4746, 0.4264], ["O", 0.0576, 0.3494, 0.2466], ["O", 0.4853, 0.3371, 0.529], ["O", 0.9815, 0.7263, 0.4564], ["O", 0.2687, 0.8511, 0.4034], ["Hf", 0.8175, 0.8707, 0.8263], ["O", 0.9318, 0.9853, 0.8872], ["Hf", 0.3696, 0.4623, 0.6032], ["O", 0.3323, 0.3165, 0.7727], ["Hf", 0.459, 0.0618, 0.6252], ["Hf", 0.6634, 0.706, 0.3763], ["O", 0.1223, 0.4838, 0.5394], ["O", 0.8501, 0.4445, 0.6642], ["O", 0.5154, 0.005, 0.3644], ["Hf", 0.6022, 0.5436, 0.506], ["O", 0.582, 0.5554, 0.5944], ["Hf", 0.9639, 0.2028, 0.7259], ["O", 0.1609, 0.6416, 0.6488], ["Hf", 0.633, 0.4063, 0.6701], ["Hf", 0.7197, 0.1489, 0.3921], ["O", 0.6265, 0.8514, 0.8607], ["Hf", 0.6472, 0.2094, 0.7698], ["Hf", 0.3272, 0.4889, 0.4324], ["O", 0.6904, 0.4166, 0.7524], ["O", 0.5115, 0.7528, 0.7437], ["O", 0.5365, 0.2017, 0.837], ["O", 0.7564, 0.1768, 0.4789], ["Hf", 0.0337, 0.5183, 0.706], ["Hf", 0.8244, 0.6276, 0.7592], ["O", 0.2984, 0.8713, 0.8431], ["O", 0.2493, 0.0199, 0.7696], ["O", 0.8148, 0.1666, 0.3141], ["Hf", 0.4398, 0.8006, 0.812], ["O", 0.0965, 0.5371, 0.3429], ["O", 0.7971, 0.8512, 0.3285], ["O", 0.8399, 0.9992, 0.763], ["O", 0.1654, 0.2991, 0.4701], ["O", 0.9495, 0.2326, 0.4059], ["O", 0.7128, 0.4468, 0.4758], ["Hf", 0.9932, 0.8996, 0.3107], ["Hf", 0.1386, 0.7946, 0.7799], ["H", 0.0007, 0.8022, 0.2124], ["H", 0.9124, 0.083, 0.3175], ["H", 0.096, 0.4285, 0.222], ["H", 0.7666, 0.1631, 0.2804], ["H", 0.9157, 0.3394, 0.8169], ["H", 0.6448, 0.9088, 0.8935], ["H", 0.2574, 0.2138, 0.911], ["H", 0.032, 0.0309, 0.8937]]}, "structure_after_r2scan": {"lattice_angstrom": [[11.0, 0.0, 0.0], [-5.5, 9.526, 0.0], [0.0, 0.0, 24.133]], "sites_fractional": [["Mo", 0.1369, 0.6479, 0.0595], ["S", 0.8046, 0.315, 0.9946], ["S", 0.8024, 0.3131, 0.1243], ["Mo", 0.3033, 0.9806, 0.0589], ["S", 0.9697, 0.6478, 0.995], ["S", 0.97, 0.647, 0.1245], ["Mo", 0.1365, 0.1474, 0.0594], ["S", 0.8023, 0.8125, 0.9954], ["S", 0.8029, 0.8144, 0.1247], ["Mo", 0.3038, 0.4819, 0.0597], ["S", 0.9703, 0.1486, 0.995], ["S", 0.9703, 0.1471, 0.1246], ["Mo", 0.4702, 0.814, 0.0592], ["S", 0.1366, 0.4809, 0.995], ["S", 0.137, 0.4817, 0.1242], ["Mo", 0.4703, 0.3141, 0.059], ["S", 0.1343, 0.9783, 0.9954], ["S", 0.1385, 0.9821, 0.1238], ["Mo", 0.6363, 0.6472, 0.06], ["S", 0.3034, 0.3159, 0.9953], ["S", 0.3038, 0.3143, 0.1241], ["Mo", 0.8041, 0.9809, 0.0594], ["S", 0.4704, 0.6474, 0.9947], ["S", 0.47, 0.6483, 0.1246], ["Mo", 0.6369, 0.1478, 0.0587], ["S", 0.3033, 0.8134, 0.9943], ["S", 0.3039, 0.8149, 0.124], ["Mo", 0.8031, 0.4805, 0.0596], ["S", 0.4694, 0.1471, 0.9937], ["S", 0.4702, 0.1473, 0.1235], ["Mo", 0.9694, 0.8139, 0.0602], ["S", 0.6373, 0.4816, 0.9948], ["S", 0.6361, 0.4797, 0.1243], ["Mo", 0.9701, 0.3141, 0.0599], ["S", 0.6375, 0.9806, 0.9944], ["S", 0.637, 0.9815, 0.1236], ["O", 0.0113, 0.8711, 0.2332], ["Hf", 0.3477, 0.0792, 0.8436], ["Hf", 0.002, 0.3229, 0.4927], ["O", 0.8172, 0.6651, 0.5472], ["O", 0.5516, 0.1858, 0.4385], ["O", 0.7519, 0.1736, 0.7011], ["O", 0.7509, 0.6292, 0.6829], ["O", 0.9889, 0.5851, 0.7831], ["O", 0.7877, 0.3467, 0.3728], ["O", 0.3625, 0.6061, 0.8322], ["O", 0.9711, 0.99, 0.4317], ["Hf", 0.1231, 0.1618, 0.3973], ["O", 0.1254, 0.408, 0.7569], ["Hf", 0.9268, 0.8575, 0.4904], ["O", 0.8642, 0.0669, 0.6563], ["O", 0.2251, 0.2609, 0.5845], ["O", 0.2789, 0.6453, 0.4514], ["Hf", 0.4537, 0.8344, 0.4175], ["Hf", 0.6858, 0.9807, 0.5155], ["O", 0.4871, 0.249, 0.3395], ["O", 0.2148, 0.3712, 0.3668], ["O", 0.5119, 0.1954, 0.7047], ["O", 0.2867, 0.148, 0.4397], ["Hf", 0.3832, 0.7372, 0.6677], ["O", 0.0138, 0.3431, 0.6633], ["Hf", 0.6228, 0.25, 0.5178], ["O", 0.0462, 0.7462, 0.704], ["O", 0.6298, 0.2795, 0.6089], ["Hf", 0.3751, 0.076, 0.3812], ["O", 0.0182, 0.1129, 0.3201], ["O", 0.6311, 0.8092, 0.6495], ["O", 0.5855, 0.008, 0.7811], ["O", 0.2656, 0.0293, 0.6483], ["O", 0.5027, 0.9493, 0.6786], ["O", 0.3947, 0.6619, 0.593], ["O", 0.2336, 0.1337, 0.8876], ["O", 0.3326, 0.8573, 0.6022], ["O", 0.8665, 0.2821, 0.7884], ["O", 0.0968, 0.7123, 0.5548], ["Hf", 0.3324, 0.495, 0.7649], ["O", 0.851, 0.3733, 0.5503], ["Hf", 0.0301, 0.3523, 0.3329], ["O", 0.7942, 0.8938, 0.5479], ["O", 0.4763, 0.8559, 0.5035], ["Hf", 0.2914, 0.1771, 0.5205], ["O", 0.9986, 0.496, 0.4549], ["O", 0.191, 0.0438, 0.3475], ["O", 0.0088, 0.7485, 0.3462], ["O", 0.2711, 0.7275, 0.7479], ["Hf", 0.1312, 0.8202, 0.628], ["O", 0.9379, 0.1845, 0.5602], ["O", 0.6459, 0.0817, 0.5779], ["O", 0.7089, 0.6748, 0.8026], ["Hf", 0.6357, 0.3901, 0.3854], ["Hf", 0.6763, 0.9546, 0.7091], ["O", 0.6708, 0.9454, 0.4312], ["O", 0.4151, 0.532, 0.5128], ["O", 0.971, 0.8784, 0.6279], ["Hf", 0.3084, 0.1866, 0.7109], ["O", 0.4129, 0.0943, 0.5436], ["O", 0.9771, 0.8224, 0.8018], ["Hf", 0.2754, 0.6871, 0.5382], ["O", 0.0927, 0.0105, 0.5388], ["Hf", 0.922, 0.5649, 0.5143], ["Hf", 0.8294, 0.2559, 0.6198], ["O", 0.6993, 0.5615, 0.3429], ["Hf", 0.7575, 0.751, 0.6166], ["O", 0.4327, 0.355, 0.6602], ["Hf", 0.0927, 0.6762, 0.3978], ["O", 0.7278, 0.7253, 0.4551], ["Hf", 0.0302, 0.0907, 0.6076], ["O", 0.3445, 0.5314, 0.6813], ["O", 0.117, 0.1608, 0.6908], ["O", 0.4713, 0.6786, 0.3813], ["O", 0.5122, 0.4771, 0.4249], ["O", 0.0441, 0.35, 0.2517], ["O", 0.4911, 0.3408, 0.527], ["O", 0.9898, 0.7307, 0.4588], ["O", 0.2788, 0.8583, 0.4048], ["Hf", 0.8246, 0.8742, 0.8263], ["O", 0.937, 0.9803, 0.8893], ["Hf", 0.3733, 0.4668, 0.6028], ["O", 0.3411, 0.322, 0.7726], ["Hf", 0.465, 0.0657, 0.6248], ["Hf", 0.6691, 0.7037, 0.3753], ["O", 0.1451, 0.4808, 0.5415], ["O", 0.8568, 0.448, 0.665], ["O", 0.5235, 0.006, 0.3647], ["Hf", 0.6084, 0.5471, 0.5052], ["O", 0.5866, 0.5588, 0.594], ["Hf", 0.9733, 0.2082, 0.7268], ["O", 0.1686, 0.6447, 0.649], ["Hf", 0.6395, 0.4111, 0.6692], ["Hf", 0.7237, 0.1481, 0.3947], ["O", 0.6336, 0.8561, 0.8605], ["Hf", 0.6539, 0.2146, 0.7692], ["Hf", 0.3358, 0.4936, 0.4319], ["O", 0.6955, 0.4212, 0.7523], ["O", 0.5151, 0.7559, 0.7438], ["O", 0.5419, 0.2061, 0.8362], ["O", 0.7629, 0.1799, 0.4812], ["Hf", 0.0419, 0.5224, 0.7068], ["Hf", 0.8304, 0.6312, 0.7588], ["O", 0.305, 0.8766, 0.8435], ["O", 0.2577, 0.0251, 0.7694], ["O", 0.815, 0.1578, 0.3172], ["Hf", 0.446, 0.8056, 0.8124], ["O", 0.1047, 0.5493, 0.3439], ["O", 0.8015, 0.8515, 0.329], ["O", 0.8468, 0.0056, 0.7645], ["O", 0.1776, 0.2983, 0.4709], ["O", 0.956, 0.2335, 0.4091], ["O", 0.7202, 0.4491, 0.4756], ["Hf", 0.9992, 0.903, 0.3118], ["Hf", 0.1448, 0.7986, 0.7805], ["H", 0.9986, 0.7855, 0.2173], ["H", 0.9198, 0.0898, 0.3164], ["H", 0.0964, 0.4335, 0.2299], ["H", 0.7674, 0.1537, 0.2832], ["H", 0.9258, 0.3591, 0.8126], ["H", 0.6548, 0.9193, 0.8916], ["H", 0.2588, 0.2204, 0.9066], ["H", 0.038, 0.0295, 0.8949]]}, "definitions": "The barrier for holes is the channel's valence edge less the insulator's, and that for electrons is the insulator's conduction edge less the channel's. By our own rule, the glass's valence edge passes over one filled level for every 20 anions, which in oxides usually puts it 0.2 to 0.7 eV under the highest, and with nitrogen can put it further. Its conduction edge passes over up to as many empty levels that are spread over fewer than ten atoms.", "run_times": ["r²SCAN and HSE06 on the channel in our DFT code, 2 runs (3 to 12 atoms): 8 to 30 s each on 16 vCPUs (AMD EPYC, Intel Xeon).", "melt, quench and vibrations of the glass with PET-MAD, 6 runs (99 atoms): 858 to 1,550 s each on 4 vCPUs (AMD EPYC, Intel Xeon).", "r²SCAN relaxation of the glass in our DFT code, 6 runs (99 atoms): 121 to 575 s each on 16 vCPUs (AMD EPYC, Intel Xeon).", "levels of the glass in our DFT code, once with HSE06 and twice with dielectric-dependent PBE0, 6 runs (99 atoms): 457 to 883 s each on 16 vCPUs (AMD EPYC, Intel Xeon).", "melt and quench of the film with PET-MAD, 16 runs (123 atoms): 1,897 to 2,821 s each on 4 vCPUs (AMD EPYC).", "relaxation of the sheet on the film with PET-MAD and D3, 16 runs (159 atoms): 453 to 829 s each on 4 vCPUs (AMD EPYC).", "r²SCAN+rVV10 relaxation of the stack in our DFT code, 16 runs (159 atoms): 71 to 207 s each on 16 vCPUs (AMD EPYC, Intel Xeon)."]}